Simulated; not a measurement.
{"formula": "LaAlO3", "space_group": "Imma", "property": "effective masses", "method": {"name": "r²SCAN without spin–orbit coupling or phonons, as the bare bands' conductivity masses, averaged over each edge's carriers at 300 K", "program": "The DFT code and BoltzTraP2 26.3.1", "known_error": "In our tests against HSE06 with spin–orbit coupling, r²SCAN's mean masses were 8% off for the electrons of 12 semiconductors and 13% off for the holes of nine, which were mostly too light."}, "notes": ["A carrier's mass is the harmonic mean over directions.", "The distance to the next band is the least at one k-point, among the states within 0.1 eV of the edge.", "Coordinates of k are in the reciprocal axes of the conventional cell.", "The remaining notes are on the crystal's structure and ground state.", "The gap in r²SCAN is typically 20 to 30% too narrow, by our tests."], "structure": {"cell": {"a": 5.36, "b": 7.572, "c": 5.374}, "sites": [["La", "4e", 0, 0.25, 0.4993], ["Al", "4a", 0, 0, 0], ["O", "4e", 0, 0.25, 0.9641], ["O", "8g", 0.25, 0.0183, 0.25]], "relaxed_in": "r²SCAN", "starting_structure": "a calculated one from the Open Quantum Materials Database"}, "values": {"electron_mass_mₑ": 0.66, "electron_masses_by_direction_mₑ": {"along a": 0.58, "along c": 0.67, "along b": 0.76}, "electron_density_of_states_mass_mₑ": 0.65, "effective_density_of_conduction_states_at_300_K_per_cm3": 1.3e+19, "conduction_bottom_at": "Γ", "distance_to_the_next_conduction_band_eV": 0.23, "hole_mass_mₑ": 1.7, "hole_masses_by_direction_mₑ": {"along b": 1.6, "along a": 1.7, "along c": 1.9}, "hole_density_of_states_mass_mₑ": 4.5, "effective_density_of_valence_states_at_300_K_per_cm3": 2.4e+20, "valence_top_at": "zone-boundary point k = (0.5, 0, 0.5)", "distance_to_the_next_valence_band_eV": 0.01}, "ground_state": {"method": "r²SCAN", "program": "dft", "energy_above_hull_meV_per_atom": 0, "magnetic_order": "none"}, "notes_on_the_results": {"notes": ["The remaining notes are on the crystal's structure and ground state.", "The crystal's relaxation began in space group Pnma with 20 atoms in the primitive cell, and ended within 0.03 Å of the higher symmetry of space group Imma."]}, "run_times": {"this_property": ["r²SCAN single point with band energies (10 atoms, 72 k-points, bands at 95 k-points): 9 s on 4 vCPUs (AMD EPYC).", "r²SCAN single point with band energies, 4 runs (10 atoms, 72 k-points): from 5 s (bands at 262 k-points) to 11 s (bands at 320 k-points) on 16 vCPUs (AMD EPYC), summing to 31 s.", "BoltzTraP2, band interpolation and Boltzmann transport (10 atoms, 8 bands, 616 irreducible k-points): 10 s on 4 vCPUs (Intel Xeon).", "Together these used 9.5 vCPU-minutes."]}}